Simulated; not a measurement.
{"formula": "HfCo", "space_group": "Cmcm", "property": "altermagnetism and spin splitting", "method": {"name": "r²SCAN", "program": "dft", "known_error": "Its classing of a given order agreed with a second analysis for all 137 antiferromagnets in our tests, so it is as sure as the calculated order and structure."}, "notes": ["The values leave out spin–orbit coupling.", "The remaining notes are on the crystal's structure and ground state.", "r²SCAN puts the magnetic metals Cr, Fe and Co too low in energy beside many of their compounds, so one that has been made can seem unstable, most of all where that element is among its competing phases.", "r²SCAN can give a metal moments that are too large, or that the real one lacks, and can choose the wrong order."], "structure": {"cell": {"a": 3.154, "b": 18.591, "c": 4.319}, "sites": [["Hf", "4c", 0, 0.0607, 0.25], ["Hf", "4c", 0, 0.8075, 0.25], ["Co", "4c", 0, 0.4375, 0.25], ["Co", "4c", 0, 0.669, 0.25]], "relaxed_in": "r²SCAN", "starting_structure": "a calculated one from the Open Quantum Materials Database"}, "values": {"is_altermagnet": false, "largest_spin_moment_within_a_sphere_μB": 1.26}, "ground_state": {"method": "r²SCAN", "program": "dft", "energy_above_hull_meV_per_atom": 78, "magnetic_order": "antiferromagnetic"}, "notes_on_the_results": {"notes": ["In the calculated order, spins are parallel out to 3.17 Å, and opposed in all of the Co2–Co2 pairs at 4.03 Å and in none of the Co1–Co2 pairs at 4.30 Å. An element's sites are numbered as they come in the structure. The real crystal's pattern can be another.", "It isn't an altermagnet, since a translation takes one spin's atoms to the other's, which makes the two spins' bands the same at every k-point. None of the orders that were searched is one.", "The remaining notes are on the crystal's structure and ground state.", "The crystal lies 78 meV per atom above another structure of this formula, a measured one (COD 1525530) in space group Pm-3m."]}}